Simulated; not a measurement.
{"formula": "Pd4Au3Sb", "space_group": "I4/mmm", "property": "relaxed structure and formation energy", "method": {"name": "r²SCAN", "program": "dft", "known_error": "On alloys and other crystals with few anions or none in our tests, it missed measured formation enthalpies by 0.05 eV per atom and volumes by 1.5% on average. Its competing phases and elements may have used any of our builds. Put on one zero, their energies agreed within 0.13 meV per atom in nine of ten, but about one magnetic run in fifty ended in another state."}, "notes": ["A learned potential took the relaxation's first steps, and DFT finished it. No distortion of lower symmetry was looked for, except any that an order of spins or orbitals brings, so the crystal may be unstable against one.", "The values with spin–orbit coupling rest on a further run, with no atom moved. All the others leave it out.", "The hull is built from a list of measured and predicted phases of these elements, in the same method. Most of those were relaxed by a learned potential and then loosely by DFT, which in a few left the potential's cell as it was.", "In our tests the cohesive energies of 22 transition metals missed by 0.4 eV per atom on average, and a compound carries its elements' errors in proportion.", "The states at the Fermi level are averaged over about 0.1 eV.", "A label such as Au1 counts that element's sites, in the structure's order.", "The formation energy is relative to fcc Pd (ferromagnetic in r²SCAN, unlike the real metal; the moments lower that metal by about 10 meV per Pd atom), fcc Au and rhombohedral Sb.", "Our list of phases has no other structure of this formula, so none was compared."], "caution": "Some of these results are doubtful; see the notes after them.", "structure": {"cell": {"a": 4.752, "c": 11.788}, "sites": [["Pd", "8g", 0, 0.5, 0.1218], ["Au", "2a", 0, 0, 0], ["Au", "4e", 0, 0, 0.2465], ["Sb", "2b", 0, 0, 0.5]], "relaxed_in": "r²SCAN", "before_relaxation": {"source": "a calculated one from the Alexandria database", "space_group": "I4/mmm", "cell": {"a": 4.334, "c": 14.54}, "sites": [["Pd", "8g", 0, 0.5, 0.1222], ["Au", "2a", 0, 0, 0], ["Au", "4e", 0, 0, 0.248], ["Sb", "2b", 0, 0, 0.5]]}}, "values": {"formation_energy_eV_per_atom": -0.223, "energy_above_hull_meV_per_atom": 40, "cohesive_energy_eV_per_atom": 3.87, "band_gap_eV": 0.0, "states_at_fermi_level_per_eV_per_atom": 0.33, "unenhanced_sommerfeld_coefficient_mJ_per_K2_per_mol_of_atoms": 0.79, "density_g_per_cm3": 14.2, "volume_Å3_per_atom": 16.64, "magnetic_order": "none", "formation_energy_with_spin_orbit_eV_per_atom": -0.22, "band_gap_with_spin_orbit_eV": 0.0, "states_at_fermi_level_with_spin_orbit_per_eV_per_atom": 0.35, "dimensions_of_bonding": 3, "is_polar": false, "nearest_neighbours_Å": {"Pd–Au": 2.78, "Pd–Sb": 2.78}, "neighbours": {"Pd": "6 Au (2 at 2.78, 2 at 2.79 and 2 at 2.84 Å), 2 Sb at 2.78 Å and 2 Pd at 2.87 and 3.02 Å", "Au1": "8 Pd at 2.78 Å and 2 Au at 2.91 Å", "Au2": "8 Pd (4 at 2.79 and 4 at 2.84 Å), 1 Au at 2.91 Å and 1 Sb at 2.99 Å", "Sb": "8 Pd at 2.78 Å and 2 Au at 2.99 Å"}, "lowest_mixture_of_other_formulas": [{"formula": "Pd3Au8", "space_group": "C2/m", "share_of_atoms": 0.503, "formation_energy_eV_per_atom": -0.099, "structure_is_from": "Alexandria"}, {"formula": "Pd20Sb7", "space_group": "R-3", "share_of_atoms": 0.475, "formation_energy_eV_per_atom": -0.439, "structure_is_from": "the Materials Project"}, {"formula": "Pd6Au5Sb", "space_group": "Immm", "share_of_atoms": 0.021, "formation_energy_eV_per_atom": -0.216, "structure_is_from": "Alexandria"}], "energy_above_that_mixture_meV_per_atom": 40}, "notes_on_the_results": {"notes": ["In a separate calculation of its elastic constants at 0 K, a strain lowered the structure's energy, so it came out mechanically unstable. These values are for it undistorted.", "The crystal's relaxation moved far from the starting structure.", "No lower state came from starting with parallel spins."]}, "run_times": {"relaxation_and_ground_state": ["The learned potential PET-MAD, first guess at the structure, which DFT may not use (8 atoms): 17 s on 4 vCPUs (Intel Xeon).", "r²SCAN single point, 5 runs (8 atoms): from 6 s (64 k-points, spin-polarised) to 21 s (864 k-points) on 4 vCPUs, summing to 57 s.", "r²SCAN relaxation, 2 runs (8 atoms, 288 k-points): 13 s (2 steps) and 53 s (14 steps) on 4 vCPUs (Intel Xeon).", "r²SCAN single point with band energies (8 atoms, 400 k-points, bands at 153 k-points): 25 s on 4 vCPUs (Intel Xeon).", "r²SCAN single point with density of states (8 atoms, 147 k-points, 1,176-point k-mesh for the density of states): 12 s on 4 vCPUs (Intel Xeon).", "r²SCAN+SOC single point with density of states (8 atoms, 147 k-points, 1,176-point k-mesh for the density of states): 15 s on 16 vCPUs (AMD EPYC).", "Together these used 16 vCPU-minutes."]}}